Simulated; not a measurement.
{"formula": "RbPtF6", "space_group": "P-1", "property": "magnetic ground state among collinear orders", "method": {"name": "r²SCAN", "program": "dft", "known_error": "On insulators without a U in our tests, it told rightly whether a magnet has a net moment or is an antiferromagnet in 124 of 135, missed measured ordered moments by 0.4 μB on average, and gave an order to 9 of 22 that really have none. Its competing phases and elements may have used any of our builds. Put on one zero, their energies agreed within 0.13 meV per atom in nine of ten, but about one magnetic run in fifty ended in another state."}, "notes": ["The moments are spins alone, and a site's is that within a sphere whose radius is about 0.4 of its atom's shortest bond.", "A label such as F1 counts that element's sites, in the structure's order.", "The values with spin–orbit coupling rest on a further run, with no atom moved and the spins started along c. All the others leave it out.", "The ground state's two gaps alone don't show whether spin–orbit coupling has inverted the bands.", "The magnetic orders were compared without spin–orbit coupling, which is strong on Pt, and can change which is lowest."], "caution": "Some of these results are doubtful; see the notes after them.", "values": {"magnetic_order": "ferromagnetic", "kind_of_order_is_decided_in_this_method": false, "net_moment_μB_per_formula_unit": 1.0, "magnetisation_T": 0.093, "site_moments_μB": {"Pt": 0.39, "F1": 0.1, "F2": 0.11}, "with_spin_orbit": {"sizes_of_spin_moments_μB": {"Pt": 0.2}, "net_spin_moment_μB_per_formula_unit": 0.52}, "without_it_on_the_same_k_points": {"sizes_of_spin_moments_μB": {"Pt": 0.39}, "net_spin_moment_μB_per_formula_unit": 1.0}, "list_of_orders_from_another_structure_or_filling": [{"order": "parallel spins", "energy_meV_per_magnetic_atom": 0}, {"order": "spins opposed in half of the Pt–Pt pairs at 5.09 Å and none at 5.20 Å", "energy_meV_per_magnetic_atom": 0.1}, {"order": "spins opposed in half of the Pt–Pt pairs at 5.09 Å and all at 5.20 Å", "energy_meV_per_magnetic_atom": 0.3}, {"order": "spins opposed in none of the Pt–Pt pairs at 5.09 Å and all at 5.20 Å", "energy_meV_per_magnetic_atom": 1.0}, {"order": "spins opposed in all of the Pt–Pt pairs at 5.09 Å and all at 5.20 Å", "energy_meV_per_magnetic_atom": 2.6}]}, "structure": {"cell": {"a": 4.957, "b": 5.03, "c": 5.164, "alpha": 97.65, "beta": 96.49, "gamma": 97.59}, "sites": [["Rb", "1a", 0, 0, 0], ["Pt", "1h", 0.5, 0.5, 0.5], ["F", "2i", 0.1811, 0.5795, 0.308], ["F", "2i", 0.2933, 0.1826, 0.5722], ["F", "2i", 0.425, 0.7088, 0.8168]], "relaxed_in": "r²SCAN", "starting_structure": "a calculated one from the Alexandria database"}, "ground_state": {"method": "r²SCAN", "program": "dft", "energy_above_hull_meV_per_atom": 0}, "notes_on_the_results": {"notes": ["By their coarse meshes of k-points, the list's energies can be several meV off.", "The runs in the list of orders had another structure, spin state or filling of the orbitals than the ground state, so their energies don't measure the coupling of its spins.", "The crystal's relaxation began in space group C2/m with 8 atoms in the primitive cell, and didn't keep that symmetry.", "The magnetic order is undecided, since the lowest states are too close to rank with confidence. One of them has opposed spins and no net moment, and the values are for another.", "This is the lowest state found from 11 collinear starts. The list's distances and energies, per Pt, are from rougher runs with fewer k-points, on the structure to which parallel spins first relaxed. With the two compared states relaxed and with the full k-points, the best other state lies 0.5 meV per Pt higher. The list leaves out further states, from +3.1 up.", "Parallel spins gain 43 meV per Pt by a distortion that changes the crystal's symmetry, to which an opposed order led, and the comparison allows for that.", "Without a U, the gap in r²SCAN of a compound with moments on an open d shell can be several times too narrow."]}}